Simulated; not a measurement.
{"title": "The resistivity that dilute H adds to Cu", "method": "Plane-wave PAW DFT in our DFT code, at 570 eV with a Fermi–Dirac smearing of 0.1 eV. In a small cell of 64 sites, r²SCAN relaxed each defect from one or more shaken starts with no symmetry, and the lowest end was searched for lower electronic and magnetic states in each functional but LAK, which is run without spin, and only where r²SCAN finds no moment. A moment that gains under 0.01 eV is dropped. That form, and up to two within 0.2 eV of it, were then relaxed with their symmetry held in a large cell of 216 sites at the crystal's own lattice, which chose between them. The resistivity is that of a lone defect in the infinite metal, to all orders in the large cell's self-consistent potential (on 3×3×3 k-points), and is averaged over its equivalent sites and orientations. One at.% is one defect for each 100 of the crystal's atoms. PBEsol, RPBE and LAK take the same structure, scaled to their own volume of the crystal. It's the cold, dilute limit, with no phonons, clusters or Kondo effect, and with no spin–orbit coupling unless that is named.", "our tests": "In our r²SCAN tests on about ten symmetric defects in six good metals, a denser mesh or a smearing of 0.04 eV changed the resistivity by at most 2%, and a cell of half the size by at most 4% (or 5% for one very weak scatterer). On 28 impurities' places, about twice as many fresh starts of the same kinds found nothing lower by more than about 0.01 eV, but other kinds of start often did. The functionals' spread is no bound on the error. Every guest between the sites also had a separate search, which began with it in a host atom's place. That found a lower form for about one in twelve, all in compounds, and their records give that form or tell of it. About half of all the guests between the sites also had a wider search in VASP, which led to a form lower than ours for about 4% of them, so some of the rest probably have one too. Where H, B, C, N, O, F, P, S, Cl or Ar stands for a host atom, it was also searched from farther off that site. That found a lower form or pair at about one site in five, as their records say. Other guests had that search only in a few roomy hosts. About 600 of the searched sites also had a wider search in VASP, which led to a still lower form or pair at about 4% of them, so some of the rest probably have one too.", "lab check": "This method passed its lab check on elemental metals. The main method differed from the measured residual resistivities of 67 solutes and vacancies, in 12 elemental metals, by 30% on average, where our limit for passing is 35%. The 6 vacancies were off by a factor of 1.6 on average (5 too high), and the 12 solutes in cobalt by a factor of 1.6 on average (11 too low). The worst was a magnetic solute, too low by a factor of 4.9 in r²SCAN, but within a quarter in three other functionals. The main method differed from 6 less certain values, among them Ru's only two, by a factor of 2.3 on average. We found no measurement for Rh, Ir or a compound.", "host": {"formula": "Cu", "structure": "fcc", "space group": "Fm-3m (225)", "a, b and c in r²SCAN, Å": [3.576, 3.576, 3.576]}, "defects": [{"defect": "H between the sites", "the added resistivity in the dilute limit, in µΩ·cm per at.%, as a mean over directions": {"r²SCAN": 1.36, "PBEsol": 1.23, "RPBE": 1.43, "LAK": 1.55}, "the methods' range, as % of their mean": 23, "that resistivity from the small cell, in r²SCAN": {"relaxed": 1.35}, "the relaxed defect, in r²SCAN": {"nearest atoms' distances from it, Å (and those of their sites in the perfect crystal)": ["6 Cu at 1.83 (1.79)"], "largest move of a host atom, Å": 0.04, "swelling of the crystal at a fixed number of sites, Å³, from the stress": 2.8, "Bader charge, e": -0.28}, "search": {"starts": 3, "of which ended in this form": 2, "next lowest ends, in r²SCAN": [{"eV higher, in the small cell": 0.2, "nearest atoms": {"Cu": 4}, "shortest distance, Å": 1.64}]}}, {"defect": "H bound to a vacancy on the Cu site", "the added resistivity in the dilute limit, in µΩ·cm per at.%, as a mean over directions": {"r²SCAN": 2.99, "PBEsol": 2.74, "RPBE": 3.04, "LAK": 3.38}, "the methods' range, as % of their mean": 21, "that resistivity from the small cell, in r²SCAN": {"relaxed": 2.97, "with the host's atoms left on their sites": 2.98}, "the relaxed defect, in r²SCAN": {"nearest atoms' distances from it, Å (and those of their sites in the perfect crystal)": ["4 Cu at 1.80 (1.79)", "1 Cu at 1.88 (1.88)"], "largest move of a host atom, Å": 0.03, "distance from the site's middle, Å": 1.7, "swelling of the crystal at a fixed number of sites, Å³, from the stress": -1.6, "Bader charge, e": -0.26}, "search": {"starts": 4, "of which ended in this form": 3, "next lowest ends, in r²SCAN": [{"eV higher, in the large cell": 0.08, "nearest atoms": {"Cu": 3}, "shortest distance, Å": 1.69}]}}], "where it sits": {"about": "Each place's energy over the lowest one's, in eV, with any host atom that it replaces returned to the crystal. Vibrations are left out, and this doesn't say how much dissolves.", "between the sites": {"r²SCAN": 0.0, "PBEsol": 0.0, "RPBE": 0.0}, "bound to a vacancy on the Cu site": {"r²SCAN": 0.91, "PBEsol": 1.03, "RPBE": 0.79}}, "series": ["The resistivity of H between the sites in conductors for wiring", "The resistivity of foreign atoms between the sites of Cu", "The resistivity of H in place of an atom in conductors for wiring", "The resistivity of foreign atoms on the Cu site of Cu"], "structures, in r²SCAN": {"crystal": {"primitive vectors, Å": [[0.0, 1.7879, 1.7879], [1.7879, 0.0, 1.7879], [1.7879, 1.7879, 0.0]], "atoms, Å": ["Cu 0 0 0"], "supercell, in primitive vectors": [[6, 0, 0], [0, 6, 0], [0, 0, 6]]}, "H between the sites": {"place in the crystal, Å": [1.788, 1.788, 1.788], "nearest atoms, from there": ["H 0 0 0", "Cu 0 0 -1.829", "Cu 0 -1.829 0", "Cu 1.829 0 0", "Cu -1.829 0 0", "Cu 0 1.829 0", "Cu 0 0 1.829", "Cu -1.799 -1.799 -1.799", "Cu 1.799 1.799 -1.799", "Cu 1.799 -1.799 1.799", "Cu 1.799 1.799 1.799", "Cu -1.799 -1.799 1.799", "Cu -1.799 1.799 -1.799", "Cu -1.799 1.799 1.799", "Cu 1.799 -1.799 -1.799"]}, "H bound to a vacancy on the Cu site": {"place in the crystal, Å": [0.0, 0.0, 0.0], "nearest atoms, from there": ["H 0 -1.695 0", "Cu 1.769 1.761 0", "Cu 0 1.761 -1.769", "Cu 0 1.761 1.769", "Cu -1.769 1.761 0", "Cu -1.798 -1.76 0", "Cu 0 -1.76 1.798", "Cu 0 -1.76 -1.798", "Cu 1.798 -1.76 0", "Cu 1.787 0.011 1.787", "Cu -1.787 0.011 -1.787", "Cu -1.787 0.011 1.787", "Cu 1.787 0.011 -1.787", "Cu 0 3.556 0", "Cu 0 0.005 3.572", "Cu -3.572 0.005 0", "Cu 3.572 0.005 0", "Cu 0 0.005 -3.572", "Cu 0 -3.577 0", "Cu 1.781 3.564 -1.781", "Cu 1.781 3.564 1.781", "Cu -1.781 3.564 -1.781", "Cu -1.781 3.564 1.781"]}}, "run_times": ["r²SCAN relaxation of the perfect crystal in our DFT code (1 atoms): 4 s on 8 vCPUs (AMD EPYC).", "r²SCAN relaxations from several starts, without symmetry, in our DFT code, 2 runs (64 to 65 atoms): 878 to 1,086 s each on 16 vCPUs (AMD EPYC).", "r²SCAN search for lower electronic states in our DFT code, 2 runs (64 to 65 atoms): 383 to 429 s each on 16 vCPUs (AMD EPYC).", "PBEsol stresses of the perfect crystal, for its volume, in our DFT code (1 atoms): 5 s on 8 vCPUs (AMD EPYC).", "PBEsol search for lower electronic states in our DFT code, 2 runs (64 to 65 atoms): 90 to 137 s each on 16 vCPUs (AMD EPYC).", "RPBE stresses of the perfect crystal, for its volume, in our DFT code (1 atoms): 6 s on 8 vCPUs (AMD EPYC).", "RPBE search for lower electronic states in our DFT code, 2 runs (64 to 65 atoms): 118 to 453 s each on 16 vCPUs (AMD EPYC).", "r²SCAN relaxation in our DFT code, 3 runs (216 to 217 atoms): 102 to 206 s each on 16 vCPUs (AMD EPYC).", "r²SCAN residual resistivity in our DFT code, 5 runs (64 to 217 atoms): 32 to 346 s each on 16 vCPUs (AMD EPYC).", "PBEsol residual resistivity in our DFT code, 2 runs (216 to 217 atoms): 189 to 304 s each on 16 vCPUs (AMD EPYC).", "RPBE residual resistivity in our DFT code, 2 runs (216 to 217 atoms): 193 to 299 s each on 16 vCPUs (AMD EPYC).", "LAK stresses of the perfect crystal, for its volume, in our DFT code (1 atoms): 6 s on 8 vCPUs (AMD EPYC).", "LAK residual resistivity in our DFT code, 2 runs (216 to 217 atoms): 292 to 358 s each on 16 vCPUs (AMD EPYC).", "r²SCAN single point on the perfect supercell in our DFT code, 2 runs (64 to 216 atoms): 12 to 19 s each on 16 vCPUs (AMD EPYC).", "PBEsol single point on the perfect supercell in our DFT code (216 atoms): 17 s on 16 vCPUs (AMD EPYC).", "RPBE single point on the perfect supercell in our DFT code (216 atoms): 21 s on 16 vCPUs (AMD EPYC).", "r²SCAN stresses of the perfect crystal, for its volume, in our DFT code (1 atoms): 7 s on 8 vCPUs (AMD EPYC)."]}